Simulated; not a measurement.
{"formula": "ZrGe", "space_group": "Pnma", "property": "Seebeck coefficient against doping and temperature", "of": {"carriers": "electrons"}, "method": {"name": "Boltzmann equation at a constant relaxation time, on r²SCAN's bands with spin–orbit coupling", "program": "The DFT code and BoltzTraP2 26.3.1", "known_error": "In our tests on six undoped semimetals at 300 K, it had the wrong sign in four, and missed the measured coefficients by 9 to 177 μV/K. Our only test on a doped crystal whose bands overlap by over 0.1 eV in r²SCAN was Cu₃SbSe₄, which is really a semiconductor, and there it missed measured coefficients by up to 340 μV/K."}, "notes": ["BoltzTraP2 interpolated the bands from 792 k-points that symmetry leaves distinct, and misses further points near the edges by about 14 meV.", "Each mass is that of one parabolic band with as many electrons and the same conductivity or Seebeck coefficient. Those are of the electrons alone, and count the undoped crystal's own among them.", "The values without an axis are for grains of all orientations side by side.", "While one sign of carrier conducts, the coefficient depends on how the relaxation time changes with energy, and not on its length. The second set of values has scattering in proportion to the density of states, which in doped crystals missed measurements by more, nearly always falling short, and sometimes had the wrong sign. Among undoped semimetals it had the measured sign in CoSi, NbP, NbAs and TaAs, but on r²SCAN's bands not in Fe₂VAl.", "Doping only moves the Fermi level in the static crystal's bands, which is crude at 10²¹ per cm³. Phonon drag and polarons are left out, and whether the crystal can be so doped or so heated isn't calculated."], "caution": "Some of these results are doubtful; see the notes after them.", "structure": {"cell": {"a": 7.102, "b": 3.916, "c": 5.408}, "sites": [["Zr", "4c", 0.1773, 0.25, 0.1314], ["Ge", "4c", 0.0476, 0.25, 0.6532]], "relaxed_in": "r²SCAN", "starting_structure": "a calculated one from the Materials Project"}, "values": {"seebeck_coefficient_microvolt_per_K": null}, "ground_state": {"method": "r²SCAN", "program": "dft", "energy_above_hull_meV_per_atom": 0, "magnetic_order": "none"}, "notes_on_the_results": {"notes": ["The interpolation misses further points near the edges by about 14 meV, which is more than our check allows. So the figures are only a guide, and aren't counted as this crystal's values.", "The undoped crystal's own electrons and holes change the coefficient by 10 μV/K or more up to 10²¹ per cm³ at 300 K, up to 10²¹ at 600 K and up to 10²¹ at 900 K, and the second set's often at heavier doping and lower temperature too. Those values hang on the overlap, and on giving electrons and holes the same relaxation time.", "The bands have an overlap of 0.58 eV, against an overlap of 0.61 eV without spin–orbit coupling. A narrow gap or an overlap can change much with the method, and these results with it.", "Within 0.3 eV of their bottom, the conduction bands have minima at a point near k = (0, 0.48, 0.4) (4 valleys), at a point near k = (0.32, 0.08, 0.25) (8 valleys, 0.24 eV higher) and at a point near k = (0.2, 0.1, 0) (4 valleys, 0.28 eV higher). Here k is in the reciprocal axes of the conventional cell. Valleys with a barrier of under 15 meV between them count as one.", "If the real crystal has a gap, even HSE06 may leave it too narrow or closed, since the structure was relaxed without one, which can move the bonds that set it.", "The undoped values hang on the overlap, and the coefficient above all on the assumption that electrons and holes have the same relaxation time.", "The highest power factor is sought among the dopings of 10¹⁷ to 10²¹ per cm³ that give the coefficient the carriers' own sign, and leave the Fermi level within 0.5 eV of the overlap. At 300, 600 and 900 K it is still rising at one of those limits. At 300, 600 and 900 K its coefficient is under 100 μV/K in size, so the carriers' own conduction of heat would leave a poor thermoelectric."]}, "run_times": {"this_property": ["r²SCAN+SOC single point with band energies, 4 runs (8 atoms, 360 k-points): from 31 s (bands at 60 k-points) to 3.4 min (bands at 268 k-points) on 16 vCPUs (AMD EPYC), summing to 7.6 min.", "BoltzTraP2, band interpolation and Boltzmann transport (8 atoms, 12 bands, 792 irreducible k-points): 28 s on 4 vCPUs (Intel Xeon).", "BoltzTraP2, band interpolation and search for valleys (8 atoms, 12 bands, 792 irreducible k-points): 24 s on 4 vCPUs (Intel Xeon).", "Together these used 2.1 vCPU-hours."]}}